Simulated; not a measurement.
{"material": "amorphous SiO₂/largely crystalline HfO₂ with an oxide layer of 75% Te and 25% Zr", "family": "dipole layers between amorphous silica and largely crystalline hafnia", "design": {"dopant": "Te", "codopant": "Zr", "share": 25}, "added_cations_1e14_per_cm2": {"Te": 5.44, "Zr": 1.81}, "method": "Learned potentials made this structure. NEP89 quenched the two films, and PET-MAD relaxed them, and then, with every mass set to 25 u, melted the middle of the stack at 5000 K, held it at 3200 K for 4.5 ps, cooled it to 1400 K in 9 ps and then to 100 K, and relaxed it. r²SCAN at 500 eV (PAW, Γ point, dipole correction) then relaxed it for up to 12 steps, towards 0.12 eV/Å. Atoms tagged 0 stayed where the potentials put them, and those tagged 2 moved as one body. The undoped stacks' and crystalline oxides' values were calculated beforehand in the DFT code, with the same PAW files. A threshold shift is the vacuum step of a blank, which is the same stack with a layer of HfO₂, less this stack's.", "check_against_measurements": "This method missed its check: for six elements, differences between mean shifts were 0.32 V off, where 0.25 was allowed and predicting no change gives 0.44. That supports a large change's direction, and not its size. The other quantities are unchecked. No measured shift was compared for Te. No measured shift was compared for Zr.", "limits": "There is no silicon channel, gate metal or fixed charge, and the layer was put at the interface by hand. The potentials have no explicit long-range electrostatics. PET-MAD's energies favour large dipoles more than r²SCAN's do, so it probably exaggerates differences between layers. The slab's free faces can set its gap. The melt's height is fixed by an assumed volume for each oxide, which the added thickness mostly repeats.", "note": "This is one small glass. Its step scatters from glass to glass by 0.6 to 1.2 V, depending on the layer, so only the mean of many is a prediction. A state's shares are as the DFT code divides it among the atoms, and another division would give other shares.", "zero_of_the_shifts": "The blank only adds HfO₂ to HfO₂, which should shift nothing, yet its vacuum step lies 0.26 ± 0.05 V from that of the stack with no layer, for an unknown cause. So the zero of these shifts is unsure by about that much, and those from the blank were mostly more negative than the measured ones.", "threshold_shift_of_all_cells_V": {"mean": -0.697, "standard_error": 0.067, "cells": 126, "mean_from_the_stack_with_no_layer": -0.439}, "r2SCAN": {"vacuum_step_hafnia_less_silica_eV": -1.117, "slab_gap_eV": 3.237, "highest_filled_state_shares": {"Si": 0.0, "O": 0.96, "Hf": 0.04, "Zr": 0.0, "Te": 0.0}, "lowest_empty_state_shares": {"Si": 0.01, "O": 0.44, "Hf": 0.05, "Zr": 0.02, "Te": 0.48}, "threshold_shift_V": -0.666, "largest_force_left_eV_per_angstrom": 0.074, "dopants": {"Te": {"effective_coordination_number": 3.42, "oxygen_bond_angstrom": 1.944, "share_of_its_oxygens_on_Si": 0.25, "share_of_its_oxygens_on_Hf": 0.65}, "Zr": {"effective_coordination_number": 5.66, "oxygen_bond_angstrom": 2.11, "share_of_its_oxygens_on_Si": 0.25, "share_of_its_oxygens_on_Hf": 0.75}}, "Si_O_Si_bridges": 42, "oxygens_on_one_Si": 12, "O_O_bonds": 0}, "structure_from_the_learned_potentials": {"cell_angstrom": [10.5, 10.5, 30.0], "elements": "Si Si Si O O Si O Si O O O O O Si O Si O Si O O O Si O O Si O O O O O Si Si Si O Si Si O Si O O O O Si O Si O O O O O Si Si O O O Si Si O O O Si O O Si O O O O O O O O O O Hf O Hf Hf Hf O O Hf O O O O O O Hf Hf O Hf Hf O O Hf Hf O O Hf Hf Hf O O O Hf O Hf O Hf Hf O O O O O Hf O O Hf O O O O O O O O O O Hf O O O O O Hf O O Hf O O O Hf Zr O Te O O Te O O O Te O O O O O O O O Te Te Te O O Zr", "tags": "011111111000010101011101111100100011001111100111110000000001000010010111211122221121122112212122121221212111221211121122111121211211222121222221111111111111111111111111", "positions_angstrom": [[6.223, 4.49, 6.628], [6.189, 4.15, 9.834], [8.57, 2.289, 10.536], [4.779, 4.111, 10.761], [8.35, 6.482, 13.054], [1.251, 5.949, 10.779], [0.875, 5.114, 9.426], [9.138, 7.255, 11.896], [8.983, 7.947, 15.789], [4.187, 0.811, 5.977], [7.568, 8.087, 6.079], [6.368, 3.982, 8.155], [7.666, 4.291, 5.88], [5.888, 8.857, 17.07], [9.73, 7.758, 7.56], [3.76, 0.304, 11.676], [4.166, 2.169, 8.171], [0.453, 0.077, 15.096], [9.373, 4.705, 7.814], [10.039, 3.531, 15.935], [0.616, 10.088, 11.19], [9.903, 10.382, 12.203], [4.89, 8.663, 6.432], [9.377, 8.834, 12.375], [6.208, 9.182, 11.993], [6.604, 5.672, 9.982], [8.339, 7.398, 10.487], [6.987, 10.156, 10.9], [3.679, 10.112, 8.271], [10.27, 10.38, 7.287], [7.43, 0.059, 9.378], [9.988, 9.17, 8.301], [6.169, 7.696, 6.888], [6.127, 0.39, 8.452], [6.805, 7.237, 9.97], [3.887, 4.665, 12.023], [9.416, 6.224, 5.53], [9.2, 7.764, 6.025], [9.768, 3.303, 10.181], [2.401, 5.06, 11.513], [2.942, 1.178, 12.718], [6.89, 8.714, 13.365], [1.597, 9.039, 10.406], [8.571, 9.499, 8.978], [10.389, 3.931, 8.827], [1.852, 7.455, 10.643], [8.27, 1.426, 9.229], [7.196, 3.177, 10.707], [1.138, 9.075, 14.86], [2.966, 0.675, 19.327], [9.216, 4.729, 6.184], [3.746, 9.859, 6.65], [6.428, 7.874, 8.511], [5.076, 3.48, 6.022], [2.205, 9.547, 6.11], [0.645, 10.102, 5.954], [0.906, 2.618, 6.285], [0.977, 9.071, 8.921], [0.717, 1.18, 5.482], [5.81, 7.906, 11.059], [3.995, 2.358, 6.551], [5.842, 6.102, 6.589], [2.51, 2.918, 6.159], [4.596, 0.791, 8.933], [4.483, 1.148, 10.486], [0.59, 2.769, 7.905], [10.373, 3.712, 5.608], [3.006, 9.659, 10.821], [10.183, 8.895, 5.259], [4.814, 10.074, 17.259], [4.91, 10.003, 12.481], [5.938, 3.131, 18.517], [9.786, 4.704, 22.919], [2.539, 3.575, 15.77], [9.648, 1.75, 20.266], [4.531, 8.396, 20.765], [1.037, 0.569, 23.212], [6.286, 8.477, 24.309], [2.782, 3.231, 24.311], [6.286, 9.951, 22.919], [4.401, 3.196, 20.697], [1.218, 10.107, 19.354], [6.285, 1.979, 22.726], [6.093, 0.666, 19.063], [1.435, 1.237, 15.653], [4.534, 1.934, 24.684], [1.036, 1.939, 24.684], [4.76, 0.61, 21.131], [6.148, 1.931, 20.621], [9.786, 3.233, 24.311], [2.787, 9.954, 22.925], [10.07, 5.151, 20.208], [6.283, 3.23, 24.311], [0.57, 3.318, 20.684], [1.036, 7.187, 24.685], [9.789, 8.482, 24.313], [6.209, 1.312, 17.102], [2.786, 1.981, 22.726], [9.036, 1.208, 11.691], [4.535, 0.567, 23.211], [4.533, 5.816, 23.204], [4.431, 4.672, 19.354], [6.289, 7.228, 22.722], [4.417, 5.892, 21.021], [8.031, 1.934, 24.682], [7.493, 7.28, 14.66], [2.277, 6.168, 14.802], [4.568, 9.896, 19.411], [8.037, 7.184, 24.678], [1.035, 5.821, 23.208], [6.348, 7.198, 20.492], [1.032, 4.381, 24.737], [8.25, 6.197, 21.086], [2.694, 8.603, 18.862], [0.613, 1.623, 18.575], [4.534, 4.376, 24.732], [2.754, 7.324, 20.664], [1.213, 5.926, 21.102], [9.792, 1.984, 22.727], [2.786, 8.48, 24.311], [7.692, 5.313, 15.436], [3.601, 3.608, 13.383], [7.946, 1.094, 21.134], [9.714, 10.12, 19.712], [8.034, 4.377, 24.733], [1.151, 8.664, 20.83], [9.788, 9.954, 22.924], [8.403, 3.706, 20.205], [3.23, 8.028, 16.425], [6.285, 4.701, 22.919], [9.502, 8.232, 20.811], [6.276, 5.538, 19.19], [4.537, 7.182, 24.678], [2.784, 7.231, 22.724], [9.796, 7.233, 22.725], [7.608, 8.687, 20.641], [8.034, 5.816, 23.206], [9.659, 0.056, 16.103], [2.782, 4.704, 22.922], [8.035, 0.566, 23.211], [4.538, 9.624, 24.736], [8.034, 9.626, 24.737], [1.038, 9.63, 24.741], [1.088, 3.152, 17.343], [2.397, 2.372, 20.475], [3.598, 10.231, 14.912], [7.764, 3.883, 18.358], [7.41, 2.626, 16.01], [4.815, 1.914, 15.854], [3.719, 5.004, 14.859], [10.363, 0.459, 13.645], [4.497, 5.802, 13.034], [5.894, 8.262, 18.585], [9.1, 9.149, 17.254], [10.425, 6.285, 11.654], [0.666, 9.038, 17.559], [0.025, 4.502, 18.358], [2.715, 3.5, 18.702], [8.291, 2.018, 18.435], [5.929, 7.748, 15.915], [3.084, 6.211, 18.803], [9.974, 7.038, 19.313], [2.967, 8.535, 14.565], [8.501, 3.692, 14.894], [1.868, 7.327, 17.586], [1.012, 0.856, 21.072], [7.171, 9.929, 16.726], [3.224, 1.746, 14.693]]}, "structure_after_r2SCAN": {"cell_angstrom": [10.5, 10.5, 30.0], "elements": "Si Si Si O O Si O Si O O O O O Si O Si O Si O O O Si O O Si O O O O O Si Si Si O Si Si O Si O O O O Si O Si O O O O O Si Si O O O Si Si O O O Si O O Si O O O O O O O O O O Hf O Hf Hf Hf O O Hf O O O O O O Hf Hf O Hf Hf O O Hf Hf O O Hf Hf Hf O O O Hf O Hf O Hf Hf O O O O O Hf O O Hf O O O O O O O O O O Hf O O O O O Hf O O Hf O O O Hf Zr O Te O O Te O O O Te O O O O O O O O Te Te Te O O Zr", "tags": "011111111000010101011101111100100011001111100111110000000001000010010111211122221121122112212122121221212111221211121122111121211211222121222221111111111111111111111111", "positions_angstrom": [[6.223, 4.49, 6.628], [6.17, 4.133, 9.814], [8.572, 2.29, 10.458], [4.756, 4.007, 10.7], [8.282, 6.444, 12.883], [1.269, 5.922, 10.73], [0.89, 5.109, 9.375], [9.136, 7.212, 11.773], [8.794, 7.749, 15.684], [4.187, 0.811, 5.977], [7.568, 8.087, 6.079], [6.368, 3.982, 8.155], [7.666, 4.291, 5.88], [5.672, 8.757, 16.755], [9.73, 7.758, 7.56], [3.769, 0.264, 11.635], [4.166, 2.169, 8.171], [0.265, -0.015, 14.99], [9.373, 4.705, 7.814], [9.824, 3.428, 15.629], [0.728, 10.052, 11.221], [9.906, 10.348, 12.087], [4.89, 8.663, 6.432], [9.358, 8.803, 12.18], [6.253, 9.246, 11.971], [6.476, 5.674, 10.015], [8.377, 7.292, 10.34], [7.002, 10.231, 10.878], [3.679, 10.112, 8.271], [10.27, 10.38, 7.287], [7.444, 0.084, 9.347], [9.988, 9.17, 8.301], [6.169, 7.696, 6.888], [6.127, 0.39, 8.452], [6.804, 7.217, 9.949], [3.873, 4.579, 11.947], [9.416, 6.224, 5.53], [9.2, 7.764, 6.025], [9.765, 3.326, 10.178], [2.4, 5.009, 11.438], [2.839, 1.13, 12.579], [6.958, 8.768, 13.324], [1.654, 9.002, 10.38], [8.571, 9.499, 8.978], [10.389, 3.931, 8.827], [1.888, 7.413, 10.584], [8.27, 1.459, 9.13], [7.203, 3.172, 10.672], [0.892, 8.966, 14.676], [2.767, 0.618, 19.001], [9.216, 4.729, 6.184], [3.746, 9.859, 6.65], [6.428, 7.874, 8.511], [5.076, 3.48, 6.022], [2.205, 9.547, 6.11], [0.645, 10.102, 5.954], [0.906, 2.618, 6.285], [0.977, 9.071, 8.921], [0.717, 1.18, 5.482], [5.883, 7.952, 11.058], [3.995, 2.358, 6.551], [5.842, 6.102, 6.589], [2.51, 2.918, 6.159], [4.596, 0.791, 8.933], [4.479, 1.143, 10.475], [0.59, 2.769, 7.905], [10.373, 3.712, 5.608], [3.092, 9.562, 10.791], [10.183, 8.895, 5.259], [4.619, 9.984, 16.948], [4.946, 10.048, 12.474], [5.731, 3.096, 18.16], [9.594, 4.683, 22.58], [2.323, 3.499, 15.522], [9.466, 1.709, 19.961], [4.337, 8.356, 20.432], [0.845, 0.548, 22.874], [6.094, 8.456, 23.97], [2.59, 3.21, 23.973], [6.094, 9.93, 22.581], [4.227, 3.162, 20.366], [1.025, 10.06, 19.043], [6.093, 1.958, 22.388], [5.91, 0.608, 18.737], [1.258, 1.123, 15.58], [4.342, 1.913, 24.346], [0.844, 1.918, 24.346], [4.563, 0.583, 20.79], [5.96, 1.888, 20.279], [9.594, 3.212, 23.973], [2.595, 9.933, 22.587], [9.891, 5.097, 19.876], [6.091, 3.208, 23.972], [0.385, 3.287, 20.368], [0.844, 7.166, 24.346], [9.597, 8.461, 23.975], [6.099, 1.223, 16.785], [2.594, 1.96, 22.387], [9.073, 1.171, 11.543], [4.344, 0.546, 22.872], [4.341, 5.794, 22.866], [4.231, 4.614, 19.021], [6.097, 7.206, 22.384], [4.218, 5.854, 20.675], [7.84, 1.913, 24.344], [7.343, 7.157, 14.482], [2.111, 6.037, 14.506], [4.372, 9.854, 19.082], [7.845, 7.163, 24.339], [0.843, 5.799, 22.87], [6.167, 7.162, 20.155], [0.84, 4.36, 24.399], [8.082, 6.162, 20.734], [2.47, 8.525, 18.542], [0.394, 1.57, 18.299], [4.342, 4.354, 24.394], [2.563, 7.283, 20.335], [1.016, 5.9, 20.773], [9.6, 1.962, 22.389], [2.594, 8.458, 23.973], [7.47, 5.143, 15.133], [3.537, 3.522, 13.268], [7.748, 1.065, 20.796], [9.522, 10.082, 19.42], [7.842, 4.356, 24.395], [0.97, 8.643, 20.537], [9.596, 9.933, 22.586], [8.205, 3.66, 19.862], [2.996, 7.91, 16.134], [6.093, 4.68, 22.581], [9.328, 8.188, 20.5], [6.107, 5.461, 18.881], [4.345, 7.161, 24.339], [2.592, 7.21, 22.386], [9.604, 7.212, 22.387], [7.431, 8.642, 20.301], [7.842, 5.795, 22.868], [9.414, -0.063, 15.903], [2.591, 4.682, 22.584], [7.844, 0.544, 22.873], [4.346, 9.603, 24.398], [7.842, 9.605, 24.398], [0.846, 9.608, 24.403], [0.864, 3.07, 17.04], [2.214, 2.325, 20.154], [3.347, 10.112, 14.683], [7.544, 3.868, 18.038], [7.234, 2.444, 15.554], [4.627, 1.858, 15.644], [3.556, 4.917, 14.722], [10.255, 0.454, 13.54], [4.496, 5.699, 12.971], [5.702, 8.169, 18.271], [8.875, 9.038, 17.067], [10.452, 6.265, 11.614], [0.43, 8.964, 17.295], [-0.173, 4.449, 18.038], [2.507, 3.444, 18.401], [8.043, 1.992, 18.059], [5.688, 7.627, 15.615], [2.856, 6.144, 18.469], [9.848, 7.008, 18.989], [2.699, 8.446, 14.302], [8.327, 3.571, 14.542], [1.623, 7.24, 17.297], [0.823, 0.827, 20.751], [6.981, 9.791, 16.429], [3.035, 1.654, 14.545]]}, "run_times": ["melt and quench of 2 cells with the learned potential PET-MAD, 64 runs (168 atoms): 2,189 to 7,628 s each on 4 vCPUs (AMD EPYC, Intel Xeon).", "r²SCAN relaxation, 128 runs (168 atoms): 124 to 956 s each on 16 vCPUs (AMD EPYC, Intel Xeon).", "HSE06 single point, 3 runs (168 atoms): 392 to 545 s each on 16 vCPUs (AMD EPYC)."]}